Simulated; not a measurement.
{"material": "amorphous Si₀.₉Ho₀.₁O₁.₉₅ on GaN", "family": "amorphous insulators on GaN and silicon carbide", "design": {"channel": "GaN", "host": "Si", "guest": "Ho", "share": 0.1, "nitrogen": 0}, "what": "one periodic stack of amorphous Si₀.₉Ho₀.₁O₁.₉₅ and GaN(0001), with two interfaces", "formula": "Ga120Ho4H18N120O87Si36", "method": "Quenched from the melt with the learned potential PET-MAD, and partly relaxed in r²SCAN (our DFT code) with the channel's inner planes held. The barriers use this stack's line-up, HSE06 edges for the channel, and dielectric-dependent PBE0 edges for the vibrating glass. The channel is two mirrored halves, whose backs are capped with hydrogen and face each other across a gap.", "check_against_measurements": {"summary": "Barriers for holes were compared with 18 photoemission values from three groups, mostly of simple oxides on GaN. A change of insulator within one group's values was 0.63 eV off, against 1.03 eV for predicting no change, but among the metal oxides alone it was hardly better than predicting no change. Barriers for electrons failed the same check (1.6 eV off, no better than no change), and oxynitrides, the interface's own dipole and the other properties are unchecked.", "properties": {"barrier for holes": {"bar": "missed, with an error in a change of 0.63 eV, where 0.5 was allowed and predicting no change gives 1.03", "least_change_taken_as_resolved": "0.65 eV"}}, "failed": {"barrier for electrons": "an error in a change of 1.63 eV, against a bar of 0.50 and 1.60 for predicting no change"}}, "known_limit": "Against 12 measured cases on GaN and SiC, ten of this method's conduction edges were within about 0.8 eV, as often high as low. MgO's was about 3 eV too low, and that of an oxide of Al and Ti 1.5 eV too high. So a change in the barrier for electrons between insulators was no better than predicting none. Where our DFT code holds a lanthanide's 4f shell in the core, it uses pslibrary's PAW files with an added f projector. That projector was set by agreement with VASP, so a repeat in VASP isn't wholly independent.", "caveats": ["The learned potential treated Ho as Y. DFT has Ho with its 4f shell in the core, so the edges leave out any 4f levels.", "By our own rule, a cell is partly crystallised if its cations' strongest Bragg peak is over half a perfect crystal's. Glassy ones have 0.15 to 0.4 of it, and some lie between.", "The hybrid's gaps of these glasses can miss those of real films by about 2 eV either way. Silica's is 9.9 eV against a measured 8.9 (Afanas'ev and Stesmans, 2000), and MgO's barriers on GaN are 2.3 eV for holes and 0.1 for electrons, against a measured 1.2 and 2.8 (Supardan and colleagues, 2019)."], "against_photoemission": "This very pair wasn't compared. In the check's SiO₂ on GaN, the barrier for holes is within 0.1 eV of the median of 2 series of measurements (whose values span 1.2 eV). This design may miss by another amount.", "quench_ps": 13.8, "partly_crystallised": false, "strongest_bragg_peak_of_the_cations": 0.17, "barriers_ev": {"electrons": 3.527, "holes": 2.019}, "r2scan_gap_at_one_k_point_ev": 2.162, "largest_force_left_ev_angstrom": 0.053, "structure_from_learned_potential": {"lattice_angstrom": [[9.567, 5.524, 0.0], [-9.567, 5.524, 0.0], [0.0, 0.0, 47.573]], "sites_fractional": [["Ga", 0.9993, 0.5061, 0.5906], ["Ga", 0.1676, 0.8433, 0.5904], ["Ga", 0.0028, 0.015, 0.5891], ["Ga", 0.1595, 0.3159, 0.5905], ["Ga", 0.3353, 0.6727, 0.5918], ["Ga", 0.3379, 0.1762, 0.589], ["Ga", 0.4976, 0.4977, 0.5891], ["Ga", 0.6689, 0.8356, 0.5903], ["Ga", 0.4964, 0.0064, 0.5905], ["Ga", 0.6683, 0.3358, 0.5883], ["Ga", 0.8311, 0.6671, 0.589], ["Ga", 0.8266, 0.1668, 0.5888], ["N", 0.1685, 0.6733, 0.5778], ["N", 0.3321, 0.0064, 0.575], ["N", 0.1714, 0.1654, 0.5734], ["N", 0.327, 0.4971, 0.5791], ["N", 0.5029, 0.839, 0.5775], ["N", 0.5046, 0.3381, 0.575], ["N", 0.6636, 0.6651, 0.5762], ["N", 0.8313, 0.001, 0.5757], ["N", 0.6635, 0.1681, 0.5755], ["N", 0.8347, 0.5054, 0.575], ["N", 0.995, 0.8384, 0.5784], ["N", 0.0011, 0.3373, 0.5778], ["Ga", 0.1672, 0.6677, 0.5361], ["Ga", 0.3334, 0.0012, 0.535], ["Ga", 0.1677, 0.1666, 0.5338], ["Ga", 0.3319, 0.4995, 0.5362], ["Ga", 0.5007, 0.8347, 0.536], ["Ga", 0.5005, 0.3335, 0.5346], ["Ga", 0.6664, 0.6664, 0.5351], ["Ga", 0.8329, 0.9997, 0.535], ["Ga", 0.6657, 0.1663, 0.535], ["Ga", 0.8335, 0.5005, 0.5347], ["Ga", 0.9998, 0.8344, 0.5358], ["Ga", 0.0005, 0.3342, 0.536], ["N", 0.0, 0.5, 0.5217], ["N", 0.1667, 0.8333, 0.5217], ["N", 0.0, 0.0, 0.5217], ["N", 0.1667, 0.3333, 0.5217], ["N", 0.3333, 0.6667, 0.5217], ["N", 0.3333, 0.1667, 0.5217], ["N", 0.5, 0.5, 0.5217], ["N", 0.6667, 0.8333, 0.5217], ["N", 0.5, 0.0, 0.5217], ["N", 0.6667, 0.3333, 0.5217], ["N", 0.8333, 0.6667, 0.5217], ["N", 0.8333, 0.1667, 0.5217], ["Ga", 0.0, 0.5, 0.4806], ["Ga", 0.1667, 0.8333, 0.4806], ["Ga", 0.0, 0.0, 0.4806], ["Ga", 0.1667, 0.3333, 0.4806], ["Ga", 0.3333, 0.6667, 0.4806], ["Ga", 0.3333, 0.1667, 0.4806], ["Ga", 0.5, 0.5, 0.4806], ["Ga", 0.6667, 0.8333, 0.4806], ["Ga", 0.5, 0.0, 0.4806], ["Ga", 0.6667, 0.3333, 0.4806], ["Ga", 0.8333, 0.6667, 0.4806], ["Ga", 0.8333, 0.1667, 0.4806], ["N", 0.1667, 0.6667, 0.4671], ["N", 0.3333, 1.0, 0.4671], ["N", 0.1667, 0.1667, 0.4671], ["N", 0.3333, 0.5, 0.4671], ["N", 0.5, 0.8333, 0.4671], ["N", 0.5, 0.3333, 0.4671], ["N", 0.6667, 0.6667, 0.4671], ["N", 0.8333, 1.0, 0.4671], ["N", 0.6667, 0.1667, 0.4671], ["N", 0.8333, 0.5, 0.4671], ["N", 0.0, 0.8333, 0.4671], ["N", 1.0, 0.3333, 0.4671], ["Ga", 0.1667, 0.6667, 0.426], ["Ga", 0.3333, 1.0, 0.426], ["Ga", 0.1667, 0.1667, 0.426], ["Ga", 0.3333, 0.5, 0.426], ["Ga", 0.5, 0.8333, 0.426], ["Ga", 0.5, 0.3333, 0.426], ["Ga", 0.6667, 0.6667, 0.426], ["Ga", 0.8333, 1.0, 0.426], ["Ga", 0.6667, 0.1667, 0.426], ["Ga", 0.8333, 0.5, 0.426], ["Ga", 0.0, 0.8333, 0.426], ["Ga", 1.0, 0.3333, 0.426], ["N", 0.0, 0.5, 0.4125], ["N", 0.1667, 0.8333, 0.4125], ["N", 0.0, 0.0, 0.4125], ["N", 0.1667, 0.3333, 0.4125], ["N", 0.3333, 0.6667, 0.4125], ["N", 0.3333, 0.1667, 0.4125], ["N", 0.5, 0.5, 0.4125], ["N", 0.6667, 0.8333, 0.4125], ["N", 0.5, 0.0, 0.4125], ["N", 0.6667, 0.3333, 0.4125], ["N", 0.8333, 0.6667, 0.4125], ["N", 0.8333, 0.1667, 0.4125], ["Ga", 0.0, 0.5, 0.3714], ["Ga", 0.1667, 0.8333, 0.3714], ["Ga", 0.0, 0.0, 0.3714], ["Ga", 0.1667, 0.3333, 0.3714], ["Ga", 0.3333, 0.6667, 0.3714], ["Ga", 0.3333, 0.1667, 0.3714], ["Ga", 0.5, 0.5, 0.3714], ["Ga", 0.6667, 0.8333, 0.3714], ["Ga", 0.5, 0.0, 0.3714], ["Ga", 0.6667, 0.3333, 0.3714], ["Ga", 0.8333, 0.6667, 0.3714], ["Ga", 0.8333, 0.1667, 0.3714], ["N", 0.1667, 0.6667, 0.3579], ["N", 0.3333, 1.0, 0.3579], ["N", 0.1667, 0.1667, 0.3579], ["N", 0.3333, 0.5, 0.3579], ["N", 0.5, 0.8333, 0.3579], ["N", 0.5, 0.3333, 0.3579], ["N", 0.6667, 0.6667, 0.3579], ["N", 0.8333, 1.0, 0.3579], ["N", 0.6667, 0.1667, 0.3579], ["N", 0.8333, 0.5, 0.3579], ["N", 0.0, 0.8333, 0.3579], ["N", 1.0, 0.3333, 0.3579], ["H", 0.3333, 1.0, 0.3365], ["H", 0.1667, 0.1667, 0.3365], ["H", 0.3333, 0.5, 0.3365], ["H", 0.5, 0.8333, 0.3365], ["H", 0.6667, 0.6667, 0.3365], ["H", 0.6667, 0.1667, 0.3365], ["H", 0.8333, 0.5, 0.3365], ["H", 0.0, 0.8333, 0.3365], ["H", 1.0, 0.3333, 0.3365], ["Ga", 0.004, 0.4973, 0.0026], ["Ga", 0.1518, 0.8165, 0.0016], ["Ga", 0.0103, 0.0007, 0.9987], ["Ga", 0.1735, 0.3307, 0.9991], ["Ga", 0.3366, 0.6699, 0.0004], ["Ga", 0.3543, 0.1548, 0.9981], ["Ga", 0.4987, 0.4979, 0.9967], ["Ga", 0.6641, 0.8451, 0.0014], ["Ga", 0.4946, 0.9996, 0.0014], ["Ga", 0.6691, 0.33, 0.9988], ["Ga", 0.8295, 0.666, 0.0018], ["Ga", 0.8395, 0.1697, 0.0013], ["N", 0.1684, 0.6601, 0.0147], ["N", 0.3177, 0.9815, 0.0151], ["N", 0.1815, 0.1662, 0.0112], ["N", 0.3353, 0.5007, 0.0122], ["N", 0.4968, 0.8356, 0.0157], ["N", 0.5049, 0.3339, 0.0118], ["N", 0.659, 0.6708, 0.0128], ["N", 0.8416, 0.0027, 0.0121], ["N", 0.6713, 0.1664, 0.0138], ["N", 0.8359, 0.4973, 0.0133], ["N", 0.9937, 0.831, 0.0146], ["N", 0.0065, 0.3325, 0.0144], ["Ga", 0.1678, 0.6664, 0.0553], ["Ga", 0.331, 0.998, 0.0552], ["Ga", 0.1693, 0.1666, 0.0533], ["Ga", 0.334, 0.5002, 0.0537], ["Ga", 0.4993, 0.8335, 0.0556], ["Ga", 0.5004, 0.3337, 0.0537], ["Ga", 0.6643, 0.6667, 0.054], ["Ga", 0.8349, 0.0002, 0.0542], ["Ga", 0.6675, 0.1671, 0.0546], ["Ga", 0.8333, 0.4992, 0.0546], ["Ga", 0.9993, 0.8335, 0.055], ["Ga", 0.0013, 0.3333, 0.0551], ["N", 0.0, 0.5, 0.068], ["N", 0.1667, 0.8333, 0.068], ["N", 0.0, 0.0, 0.068], ["N", 0.1667, 0.3333, 0.068], ["N", 0.3333, 0.6667, 0.068], ["N", 0.3333, 0.1667, 0.068], ["N", 0.5, 0.5, 0.068], ["N", 0.6667, 0.8333, 0.068], ["N", 0.5, 0.0, 0.068], ["N", 0.6667, 0.3333, 0.068], ["N", 0.8333, 0.6667, 0.068], ["N", 0.8333, 0.1667, 0.068], ["Ga", 0.0, 0.5, 0.1092], ["Ga", 0.1667, 0.8333, 0.1092], ["Ga", 0.0, 0.0, 0.1092], ["Ga", 0.1667, 0.3333, 0.1092], ["Ga", 0.3333, 0.6667, 0.1092], ["Ga", 0.3333, 0.1667, 0.1092], ["Ga", 0.5, 0.5, 0.1092], ["Ga", 0.6667, 0.8333, 0.1092], ["Ga", 0.5, 0.0, 0.1092], ["Ga", 0.6667, 0.3333, 0.1092], ["Ga", 0.8333, 0.6667, 0.1092], ["Ga", 0.8333, 0.1667, 0.1092], ["N", 0.1667, 0.6667, 0.1226], ["N", 0.3333, 1.0, 0.1226], ["N", 0.1667, 0.1667, 0.1226], ["N", 0.3333, 0.5, 0.1226], ["N", 0.5, 0.8333, 0.1226], ["N", 0.5, 0.3333, 0.1226], ["N", 0.6667, 0.6667, 0.1226], ["N", 0.8333, 1.0, 0.1226], ["N", 0.6667, 0.1667, 0.1226], ["N", 0.8333, 0.5, 0.1226], ["N", 0.0, 0.8333, 0.1226], ["N", 1.0, 0.3333, 0.1226], ["Ga", 0.1667, 0.6667, 0.1638], ["Ga", 0.3333, 1.0, 0.1638], ["Ga", 0.1667, 0.1667, 0.1638], ["Ga", 0.3333, 0.5, 0.1638], ["Ga", 0.5, 0.8333, 0.1638], ["Ga", 0.5, 0.3333, 0.1638], ["Ga", 0.6667, 0.6667, 0.1638], ["Ga", 0.8333, 1.0, 0.1638], ["Ga", 0.6667, 0.1667, 0.1638], ["Ga", 0.8333, 0.5, 0.1638], ["Ga", 0.0, 0.8333, 0.1638], ["Ga", 1.0, 0.3333, 0.1638], ["N", 0.0, 0.5, 0.1772], ["N", 0.1667, 0.8333, 0.1772], ["N", 0.0, 0.0, 0.1772], ["N", 0.1667, 0.3333, 0.1772], ["N", 0.3333, 0.6667, 0.1772], ["N", 0.3333, 0.1667, 0.1772], ["N", 0.5, 0.5, 0.1772], ["N", 0.6667, 0.8333, 0.1772], ["N", 0.5, 0.0, 0.1772], ["N", 0.6667, 0.3333, 0.1772], ["N", 0.8333, 0.6667, 0.1772], ["N", 0.8333, 0.1667, 0.1772], ["Ga", 0.0, 0.5, 0.2184], ["Ga", 0.1667, 0.8333, 0.2184], ["Ga", 0.0, 0.0, 0.2184], ["Ga", 0.1667, 0.3333, 0.2184], ["Ga", 0.3333, 0.6667, 0.2184], ["Ga", 0.3333, 0.1667, 0.2184], ["Ga", 0.5, 0.5, 0.2184], ["Ga", 0.6667, 0.8333, 0.2184], ["Ga", 0.5, 0.0, 0.2184], ["Ga", 0.6667, 0.3333, 0.2184], ["Ga", 0.8333, 0.6667, 0.2184], ["Ga", 0.8333, 0.1667, 0.2184], ["N", 0.1667, 0.6667, 0.2318], ["N", 0.3333, 1.0, 0.2318], ["N", 0.1667, 0.1667, 0.2318], ["N", 0.3333, 0.5, 0.2318], ["N", 0.5, 0.8333, 0.2318], ["N", 0.5, 0.3333, 0.2318], ["N", 0.6667, 0.6667, 0.2318], ["N", 0.8333, 1.0, 0.2318], ["N", 0.6667, 0.1667, 0.2318], ["N", 0.8333, 0.5, 0.2318], ["N", 0.0, 0.8333, 0.2318], ["N", 1.0, 0.3333, 0.2318], ["H", 0.3333, 1.0, 0.2533], ["H", 0.1667, 0.1667, 0.2533], ["H", 0.3333, 0.5, 0.2533], ["H", 0.5, 0.8333, 0.2533], ["H", 0.6667, 0.6667, 0.2533], ["H", 0.6667, 0.1667, 0.2533], ["H", 0.8333, 0.5, 0.2533], ["H", 0.0, 0.8333, 0.2533], ["H", 1.0, 0.3333, 0.2533], ["Si", 0.5985, 0.8113, 0.7582], ["O", 0.1462, 0.9732, 0.8069], ["O", 0.3236, 0.6988, 0.8025], ["Si", 0.9381, 0.1442, 0.8977], ["O", 0.531, 0.5364, 0.6316], ["O", 0.1908, 0.9736, 0.7505], ["O", 0.8639, 0.9769, 0.8114], ["O", 0.1795, 0.9006, 0.6266], ["O", 0.5791, 0.0308, 0.8027], ["Si", 0.841, 0.092, 0.6973], ["O", 0.6248, 0.9526, 0.8646], ["O", 0.6742, 0.3855, 0.8696], ["Si", 0.4356, 0.6551, 0.8116], ["Si", 0.8063, 0.3388, 0.7523], ["Si", 0.6024, 0.7712, 0.6977], ["Si", 0.893, 0.9442, 0.7792], ["O", 0.8799, 0.5652, 0.8286], ["O", 0.6797, 0.3624, 0.626], ["O", 0.9648, 0.3842, 0.7434], ["Ho", 0.7456, 0.0815, 0.831], ["Si", 0.0513, 0.3134, 0.7319], ["O", 0.6922, 0.351, 0.9584], ["Si", 0.4013, 0.3901, 0.6468], ["O", 0.5456, 0.5063, 0.8655], ["O", 0.2583, 0.0821, 0.9271], ["O", 0.698, 0.7787, 0.8908], ["O", 0.7383, 0.3717, 0.7253], ["O", 0.8357, 0.3002, 0.8264], ["O", 0.0451, 0.1559, 0.6189], ["O", 0.7566, 0.6151, 0.9669], ["O", 0.1367, 0.7542, 0.7776], ["O", 0.4627, 0.1045, 0.7606], ["O", 0.0316, 0.3394, 0.6512], ["Si", 0.5027, 0.54, 0.9323], ["O", 0.8844, 0.5573, 0.9271], ["O", 0.3381, 0.2852, 0.6206], ["O", 0.5634, 0.738, 0.7897], ["O", 0.0571, 0.7224, 0.9689], ["O", 0.0145, 0.6731, 0.8767], ["Si", 0.3398, 0.7249, 0.6611], ["O", 0.3165, 0.2294, 0.7685], ["O", 0.4103, 0.5409, 0.9046], ["O", 0.7981, 0.6335, 0.6345], ["O", 0.4719, 0.102, 0.9721], ["O", 0.9229, 0.0828, 0.6697], ["O", 0.7086, 0.9379, 0.701], ["O", 0.4387, 0.3073, 0.8305], ["Si", 0.4201, 0.5414, 0.8698], ["O", 0.3703, 0.7034, 0.629], ["Si", 0.1737, 0.2268, 0.7758], ["Si", 0.6549, 0.8986, 0.8929], ["Si", 0.1702, 0.6777, 0.8025], ["O", 0.0396, 0.0889, 0.9094], ["O", 0.4625, 0.0428, 0.6261], ["O", 0.5241, 0.8615, 0.9161], ["O", 0.5739, 0.6947, 0.9464], ["O", 0.0575, 0.5131, 0.8035], ["Si", 0.3362, 0.12, 0.7487], ["O", 0.3151, 0.0863, 0.6654], ["O", 0.1925, 0.5938, 0.6713], ["O", 0.8062, 0.4479, 0.6737], ["Si", 0.7314, 0.3106, 0.6939], ["Si", 0.0388, 0.623, 0.9432], ["O", 0.4385, 0.439, 0.9593], ["O", 0.8556, 0.214, 0.9625], ["Si", 0.0022, 0.7057, 0.843], ["O", 0.3576, 0.7193, 0.9625], ["O", 0.0281, 0.8493, 0.9145], ["Si", 0.16, 0.4359, 0.6718], ["Si", 0.0062, 0.322, 0.9479], ["Ho", 0.0418, 0.0278, 0.8381], ["Si", 0.6785, 0.6774, 0.6443], ["O", 0.0316, 0.9882, 0.961], ["O", 0.9869, 0.2948, 0.9142], ["O", 0.9478, 0.1494, 0.7237], ["O", 0.7232, 0.1722, 0.7584], ["O", 0.0312, 0.482, 0.9579], ["O", 0.4617, 0.7369, 0.6818], ["O", 0.363, 0.1819, 0.7173], ["Si", 0.1064, 0.8842, 0.7781], ["O", 0.5709, 0.2004, 0.6869], ["O", 0.2556, 0.9335, 0.8848], ["O", 0.2919, 0.4312, 0.6585], ["O", 0.4654, 0.3538, 0.6735], ["O", 0.163, 0.3412, 0.7568], ["O", 0.3886, 0.2182, 0.8798], ["Si", 0.5695, 0.0523, 0.77], ["O", 0.5678, 0.7135, 0.7302], ["O", 0.7084, 0.8134, 0.6272], ["O", 0.6305, 0.5109, 0.9209], ["O", 0.9647, 0.5332, 0.627], ["Si", 0.088, 0.0043, 0.9298], ["O", 0.0297, 0.0881, 0.7702], ["Si", 0.5196, 0.3407, 0.8613], ["O", 0.5035, 0.1093, 0.9097], ["Si", 0.1235, 0.7957, 0.8981], ["O", 0.8035, 0.1445, 0.6267], ["O", 0.1387, 0.3863, 0.7039], ["O", 0.7777, 0.0445, 0.9099], ["Si", 0.8892, 0.4411, 0.81], ["O", 0.4526, 0.6661, 0.8469], ["O", 0.2867, 0.402, 0.8561], ["Si", 0.8154, 0.4864, 0.6407], ["Si", 0.3271, 0.3604, 0.8254], ["O", 0.8092, 0.4246, 0.7802], ["O", 0.9352, 0.8045, 0.849], ["O", 0.9369, 0.8247, 0.775], ["Si", 0.7376, 0.5019, 0.9445], ["O", 0.8047, 0.2157, 0.6921], ["O", 0.1543, 0.7501, 0.8313], ["O", 0.67, 0.6957, 0.6779], ["O", 0.3879, 0.4934, 0.805], ["Ho", 0.7671, 0.6267, 0.881], ["Si", 0.9453, 0.176, 0.642], ["Si", 0.3576, 0.088, 0.9006], ["O", 0.6207, 0.9295, 0.9671], ["Ho", 0.6358, 0.1237, 0.941], ["O", 0.9427, 0.1349, 0.8642], ["Si", 0.4269, 0.2021, 0.6862], ["Si", 0.3218, 0.9715, 0.6451], ["O", 0.133, 0.3138, 0.9614], ["Si", 0.5083, 0.7965, 0.9474], ["O", 0.5248, 0.9045, 0.7538], ["O", 0.3272, 0.8611, 0.6664], ["O", 0.159, 0.7042, 0.9199], ["O", 0.1795, 0.2453, 0.811], ["O", 0.7653, 0.9135, 0.7594]]}, "structure_after_r2scan": {"lattice_angstrom": [[9.567, 5.524, 0.0], [-9.567, 5.524, 0.0], [0.0, 0.0, 47.573]], "sites_fractional": [["Ga", 0.999, 0.5053, 0.5904], ["Ga", 0.1684, 0.842, 0.5906], ["Ga", 0.0029, 0.0152, 0.5893], ["Ga", 0.1587, 0.3165, 0.5903], ["Ga", 0.3349, 0.672, 0.5921], ["Ga", 0.3383, 0.1766, 0.5889], ["Ga", 0.4979, 0.497, 0.5894], ["Ga", 0.669, 0.8343, 0.5905], ["Ga", 0.4965, 0.0051, 0.5905], ["Ga", 0.6684, 0.3355, 0.5885], ["Ga", 0.8315, 0.6665, 0.5892], ["Ga", 0.8261, 0.166, 0.5889], ["N", 0.1685, 0.6723, 0.5777], ["N", 0.3322, 0.0066, 0.5753], ["N", 0.1713, 0.1658, 0.5735], ["N", 0.3277, 0.4971, 0.5793], ["N", 0.5028, 0.8377, 0.5776], ["N", 0.5053, 0.3384, 0.575], ["N", 0.664, 0.6643, 0.5764], ["N", 0.8312, 0.0004, 0.5758], ["N", 0.6632, 0.1678, 0.5756], ["N", 0.8346, 0.5051, 0.575], ["N", 0.996, 0.8385, 0.5787], ["N", 0.0002, 0.3364, 0.5776], ["Ga", 0.1672, 0.6676, 0.5362], ["Ga", 0.3334, 0.0013, 0.5351], ["Ga", 0.1677, 0.1666, 0.5339], ["Ga", 0.332, 0.4996, 0.5364], ["Ga", 0.5007, 0.8345, 0.5362], ["Ga", 0.5007, 0.3337, 0.5347], ["Ga", 0.6664, 0.6663, 0.5352], ["Ga", 0.8328, 0.9997, 0.5352], ["Ga", 0.6656, 0.1664, 0.5351], ["Ga", 0.8334, 0.5006, 0.5347], ["Ga", 0.9998, 0.8344, 0.536], ["Ga", 0.0003, 0.3342, 0.5359], ["N", 0.0, 0.5, 0.5217], ["N", 0.1667, 0.8333, 0.5217], ["N", 0.0, 0.0, 0.5217], ["N", 0.1667, 0.3333, 0.5217], ["N", 0.3333, 0.6667, 0.5217], ["N", 0.3333, 0.1667, 0.5217], ["N", 0.5, 0.5, 0.5217], ["N", 0.6667, 0.8333, 0.5217], ["N", 0.5, 0.0, 0.5217], ["N", 0.6667, 0.3333, 0.5217], ["N", 0.8333, 0.6667, 0.5217], ["N", 0.8333, 0.1667, 0.5217], ["Ga", 0.0, 0.5, 0.4806], ["Ga", 0.1667, 0.8333, 0.4806], ["Ga", 0.0, 0.0, 0.4806], ["Ga", 0.1667, 0.3333, 0.4806], ["Ga", 0.3333, 0.6667, 0.4806], ["Ga", 0.3333, 0.1667, 0.4806], ["Ga", 0.5, 0.5, 0.4806], ["Ga", 0.6667, 0.8333, 0.4806], ["Ga", 0.5, 0.0, 0.4806], ["Ga", 0.6667, 0.3333, 0.4806], ["Ga", 0.8333, 0.6667, 0.4806], ["Ga", 0.8333, 0.1667, 0.4806], ["N", 0.1667, 0.6667, 0.4671], ["N", 0.3333, 1.0, 0.4671], ["N", 0.1667, 0.1667, 0.4671], ["N", 0.3333, 0.5, 0.4671], ["N", 0.5, 0.8333, 0.4671], ["N", 0.5, 0.3333, 0.4671], ["N", 0.6667, 0.6667, 0.4671], ["N", 0.8333, 1.0, 0.4671], ["N", 0.6667, 0.1667, 0.4671], ["N", 0.8333, 0.5, 0.4671], ["N", 0.0, 0.8333, 0.4671], ["N", 1.0, 0.3333, 0.4671], ["Ga", 0.1667, 0.6667, 0.426], ["Ga", 0.3333, 1.0, 0.426], ["Ga", 0.1667, 0.1667, 0.426], ["Ga", 0.3333, 0.5, 0.426], ["Ga", 0.5, 0.8333, 0.426], ["Ga", 0.5, 0.3333, 0.426], ["Ga", 0.6667, 0.6667, 0.426], ["Ga", 0.8333, 1.0, 0.426], ["Ga", 0.6667, 0.1667, 0.426], ["Ga", 0.8333, 0.5, 0.426], ["Ga", 0.0, 0.8333, 0.426], ["Ga", 1.0, 0.3333, 0.426], ["N", 0.0, 0.5, 0.4125], ["N", 0.1667, 0.8333, 0.4125], ["N", 0.0, 0.0, 0.4125], ["N", 0.1667, 0.3333, 0.4125], ["N", 0.3333, 0.6667, 0.4125], ["N", 0.3333, 0.1667, 0.4125], ["N", 0.5, 0.5, 0.4125], ["N", 0.6667, 0.8333, 0.4125], ["N", 0.5, 0.0, 0.4125], ["N", 0.6667, 0.3333, 0.4125], ["N", 0.8333, 0.6667, 0.4125], ["N", 0.8333, 0.1667, 0.4125], ["Ga", 0.0, 0.5, 0.3714], ["Ga", 0.1667, 0.8333, 0.3714], ["Ga", 0.0, 0.0, 0.3714], ["Ga", 0.1667, 0.3333, 0.3714], ["Ga", 0.3333, 0.6667, 0.3714], ["Ga", 0.3333, 0.1667, 0.3714], ["Ga", 0.5, 0.5, 0.3714], ["Ga", 0.6667, 0.8333, 0.3714], ["Ga", 0.5, 0.0, 0.3714], ["Ga", 0.6667, 0.3333, 0.3714], ["Ga", 0.8333, 0.6667, 0.3714], ["Ga", 0.8333, 0.1667, 0.3714], ["N", 0.1667, 0.6667, 0.3579], ["N", 0.3333, 1.0, 0.3579], ["N", 0.1667, 0.1667, 0.3579], ["N", 0.3333, 0.5, 0.3579], ["N", 0.5, 0.8333, 0.3579], ["N", 0.5, 0.3333, 0.3579], ["N", 0.6667, 0.6667, 0.3579], ["N", 0.8333, 1.0, 0.3579], ["N", 0.6667, 0.1667, 0.3579], ["N", 0.8333, 0.5, 0.3579], ["N", 0.0, 0.8333, 0.3579], ["N", 1.0, 0.3333, 0.3579], ["H", 0.3333, 1.0, 0.3365], ["H", 0.1667, 0.1667, 0.3365], ["H", 0.3333, 0.5, 0.3365], ["H", 0.5, 0.8333, 0.3365], ["H", 0.6667, 0.6667, 0.3365], ["H", 0.6667, 0.1667, 0.3365], ["H", 0.8333, 0.5, 0.3365], ["H", 0.0, 0.8333, 0.3365], ["H", 1.0, 0.3333, 0.3365], ["Ga", 0.0048, 0.5007, 0.0021], ["Ga", 0.1512, 0.8178, 0.9999], ["Ga", 0.0078, 0.9982, 0.9992], ["Ga", 0.1694, 0.333, 0.9995], ["Ga", 0.3415, 0.6697, 0.9999], ["Ga", 0.3333, 0.1622, 0.0038], ["Ga", 0.4985, 0.4941, 0.9956], ["Ga", 0.6676, 0.8401, 0.0011], ["Ga", 0.4945, 0.9938, 0.9998], ["Ga", 0.6694, 0.3266, 0.9987], ["Ga", 0.8277, 0.659, 0.0005], ["Ga", 0.8365, 0.1669, 0.0013], ["N", 0.1728, 0.664, 0.014], ["N", 0.3209, 0.9896, 0.0129], ["N", 0.1697, 0.1676, 0.0136], ["N", 0.3359, 0.4983, 0.0122], ["N", 0.5002, 0.8347, 0.0154], ["N", 0.5033, 0.3303, 0.012], ["N", 0.6598, 0.6659, 0.0126], ["N", 0.8425, 0.0022, 0.0127], ["N", 0.667, 0.1627, 0.0135], ["N", 0.8344, 0.4937, 0.0136], ["N", 0.9921, 0.8271, 0.0141], ["N", 0.0032, 0.3338, 0.0142], ["Ga", 0.1684, 0.6666, 0.0548], ["Ga", 0.3316, 0.9975, 0.0546], ["Ga", 0.1662, 0.1671, 0.0548], ["Ga", 0.3343, 0.5002, 0.0535], ["Ga", 0.4997, 0.8334, 0.0552], ["Ga", 0.5018, 0.3348, 0.0541], ["Ga", 0.6646, 0.6663, 0.0537], ["Ga", 0.8347, 0.0, 0.0543], ["Ga", 0.6666, 0.1664, 0.0543], ["Ga", 0.8334, 0.499, 0.0546], ["Ga", 0.9986, 0.8325, 0.0547], ["Ga", 0.0006, 0.3336, 0.0549], ["N", 0.0, 0.5, 0.068], ["N", 0.1667, 0.8333, 0.068], ["N", 0.0, 0.0, 0.068], ["N", 0.1667, 0.3333, 0.068], ["N", 0.3333, 0.6667, 0.068], ["N", 0.3333, 0.1667, 0.068], ["N", 0.5, 0.5, 0.068], ["N", 0.6667, 0.8333, 0.068], ["N", 0.5, 0.0, 0.068], ["N", 0.6667, 0.3333, 0.068], ["N", 0.8333, 0.6667, 0.068], ["N", 0.8333, 0.1667, 0.068], ["Ga", 0.0, 0.5, 0.1092], ["Ga", 0.1667, 0.8333, 0.1092], ["Ga", 0.0, 0.0, 0.1092], ["Ga", 0.1667, 0.3333, 0.1092], ["Ga", 0.3333, 0.6667, 0.1092], ["Ga", 0.3333, 0.1667, 0.1092], ["Ga", 0.5, 0.5, 0.1092], ["Ga", 0.6667, 0.8333, 0.1092], ["Ga", 0.5, 0.0, 0.1092], ["Ga", 0.6667, 0.3333, 0.1092], ["Ga", 0.8333, 0.6667, 0.1092], ["Ga", 0.8333, 0.1667, 0.1092], ["N", 0.1667, 0.6667, 0.1226], ["N", 0.3333, 1.0, 0.1226], ["N", 0.1667, 0.1667, 0.1226], ["N", 0.3333, 0.5, 0.1226], ["N", 0.5, 0.8333, 0.1226], ["N", 0.5, 0.3333, 0.1226], ["N", 0.6667, 0.6667, 0.1226], ["N", 0.8333, 1.0, 0.1226], ["N", 0.6667, 0.1667, 0.1226], ["N", 0.8333, 0.5, 0.1226], ["N", 0.0, 0.8333, 0.1226], ["N", 1.0, 0.3333, 0.1226], ["Ga", 0.1667, 0.6667, 0.1638], ["Ga", 0.3333, 1.0, 0.1638], ["Ga", 0.1667, 0.1667, 0.1638], ["Ga", 0.3333, 0.5, 0.1638], ["Ga", 0.5, 0.8333, 0.1638], ["Ga", 0.5, 0.3333, 0.1638], ["Ga", 0.6667, 0.6667, 0.1638], ["Ga", 0.8333, 1.0, 0.1638], ["Ga", 0.6667, 0.1667, 0.1638], ["Ga", 0.8333, 0.5, 0.1638], ["Ga", 0.0, 0.8333, 0.1638], ["Ga", 1.0, 0.3333, 0.1638], ["N", 0.0, 0.5, 0.1772], ["N", 0.1667, 0.8333, 0.1772], ["N", 0.0, 0.0, 0.1772], ["N", 0.1667, 0.3333, 0.1772], ["N", 0.3333, 0.6667, 0.1772], ["N", 0.3333, 0.1667, 0.1772], ["N", 0.5, 0.5, 0.1772], ["N", 0.6667, 0.8333, 0.1772], ["N", 0.5, 0.0, 0.1772], ["N", 0.6667, 0.3333, 0.1772], ["N", 0.8333, 0.6667, 0.1772], ["N", 0.8333, 0.1667, 0.1772], ["Ga", 0.0, 0.5, 0.2184], ["Ga", 0.1667, 0.8333, 0.2184], ["Ga", 0.0, 0.0, 0.2184], ["Ga", 0.1667, 0.3333, 0.2184], ["Ga", 0.3333, 0.6667, 0.2184], ["Ga", 0.3333, 0.1667, 0.2184], ["Ga", 0.5, 0.5, 0.2184], ["Ga", 0.6667, 0.8333, 0.2184], ["Ga", 0.5, 0.0, 0.2184], ["Ga", 0.6667, 0.3333, 0.2184], ["Ga", 0.8333, 0.6667, 0.2184], ["Ga", 0.8333, 0.1667, 0.2184], ["N", 0.1667, 0.6667, 0.2318], ["N", 0.3333, 1.0, 0.2318], ["N", 0.1667, 0.1667, 0.2318], ["N", 0.3333, 0.5, 0.2318], ["N", 0.5, 0.8333, 0.2318], ["N", 0.5, 0.3333, 0.2318], ["N", 0.6667, 0.6667, 0.2318], ["N", 0.8333, 1.0, 0.2318], ["N", 0.6667, 0.1667, 0.2318], ["N", 0.8333, 0.5, 0.2318], ["N", 0.0, 0.8333, 0.2318], ["N", 1.0, 0.3333, 0.2318], ["H", 0.3333, 1.0, 0.2533], ["H", 0.1667, 0.1667, 0.2533], ["H", 0.3333, 0.5, 0.2533], ["H", 0.5, 0.8333, 0.2533], ["H", 0.6667, 0.6667, 0.2533], ["H", 0.6667, 0.1667, 0.2533], ["H", 0.8333, 0.5, 0.2533], ["H", 0.0, 0.8333, 0.2533], ["H", 1.0, 0.3333, 0.2533], ["Si", 0.6048, 0.7989, 0.7588], ["O", 0.1569, 0.9586, 0.8067], ["O", 0.3303, 0.6846, 0.8022], ["Si", 0.9521, 0.129, 0.8983], ["O", 0.5332, 0.5337, 0.6323], ["O", 0.203, 0.9552, 0.7508], ["O", 0.8805, 0.9679, 0.8109], ["O", 0.183, 0.8878, 0.6274], ["O", 0.5939, 0.0223, 0.8033], ["Si", 0.8406, 0.0857, 0.6973], ["O", 0.6416, 0.932, 0.8639], ["O", 0.6761, 0.3682, 0.8667], ["Si", 0.4399, 0.6384, 0.8115], ["Si", 0.8139, 0.3301, 0.753], ["Si", 0.6046, 0.7647, 0.6982], ["Si", 0.9029, 0.9291, 0.7787], ["O", 0.8894, 0.5485, 0.8307], ["O", 0.6799, 0.362, 0.6262], ["O", 0.972, 0.3791, 0.743], ["Ho", 0.759, 0.0659, 0.8309], ["Si", 0.0568, 0.306, 0.7316], ["O", 0.684, 0.325, 0.9586], ["Si", 0.4012, 0.3873, 0.6471], ["O", 0.5438, 0.4842, 0.8647], ["O", 0.2829, 0.0795, 0.9269], ["O", 0.7023, 0.7491, 0.8897], ["O", 0.7416, 0.3626, 0.7265], ["O", 0.8455, 0.2834, 0.8277], ["O", 0.0457, 0.1566, 0.6191], ["O", 0.738, 0.5823, 0.9675], ["O", 0.1398, 0.7341, 0.7785], ["O", 0.4743, 0.0962, 0.7613], ["O", 0.0297, 0.3363, 0.6527], ["Si", 0.4909, 0.5062, 0.9311], ["O", 0.8741, 0.5412, 0.9267], ["O", 0.3422, 0.283, 0.6209], ["O", 0.5698, 0.7234, 0.79], ["O", 0.0383, 0.6969, 0.9701], ["O", 0.0219, 0.6657, 0.8784], ["Si", 0.3416, 0.7216, 0.662], ["O", 0.3213, 0.2147, 0.7679], ["O", 0.3989, 0.5074, 0.9035], ["O", 0.8002, 0.6315, 0.6347], ["O", 0.4795, 0.0153, 0.9635], ["O", 0.9187, 0.0755, 0.6692], ["O", 0.7081, 0.9318, 0.7017], ["O", 0.4395, 0.2889, 0.8287], ["Si", 0.4164, 0.5164, 0.869], ["O", 0.3661, 0.7022, 0.6295], ["Si", 0.1772, 0.2102, 0.7745], ["Si", 0.6679, 0.8743, 0.8921], ["Si", 0.1759, 0.6605, 0.8035], ["O", 0.0622, 0.0937, 0.9131], ["O", 0.4644, 0.0357, 0.6264], ["O", 0.54, 0.8467, 0.9157], ["O", 0.5738, 0.6632, 0.9426], ["O", 0.065, 0.4958, 0.8048], ["Si", 0.3445, 0.1051, 0.749], ["O", 0.3175, 0.0827, 0.6648], ["O", 0.194, 0.5912, 0.6726], ["O", 0.8086, 0.4449, 0.6743], ["Si", 0.7339, 0.307, 0.6945], ["Si", 0.0274, 0.6054, 0.9431], ["O", 0.4286, 0.4154, 0.9595], ["O", 0.8544, 0.1963, 0.9623], ["Si", 0.0114, 0.6923, 0.8443], ["O", 0.3717, 0.6988, 0.9618], ["O", 0.0452, 0.8506, 0.9163], ["Si", 0.162, 0.4334, 0.6722], ["Si", 0.0029, 0.3077, 0.9477], ["Ho", 0.0534, 0.0122, 0.8378], ["Si", 0.6808, 0.6752, 0.6446], ["O", 0.0741, 0.9922, 0.964], ["O", 0.9827, 0.2774, 0.914], ["O", 0.9509, 0.1433, 0.7231], ["O", 0.7338, 0.163, 0.7586], ["O", 0.0225, 0.4654, 0.9571], ["O", 0.4643, 0.728, 0.6818], ["O", 0.3658, 0.1653, 0.7175], ["Si", 0.1153, 0.8673, 0.7782], ["O", 0.5745, 0.2021, 0.6859], ["O", 0.2679, 0.9187, 0.886], ["O", 0.2909, 0.4314, 0.6567], ["O", 0.4566, 0.3479, 0.6747], ["O", 0.1656, 0.3269, 0.7567], ["O", 0.3902, 0.1985, 0.878], ["Si", 0.5812, 0.0438, 0.7708], ["O", 0.5705, 0.703, 0.7304], ["O", 0.7079, 0.8094, 0.6272], ["O", 0.6169, 0.4732, 0.9199], ["O", 0.964, 0.5278, 0.627], ["Si", 0.1146, 0.0066, 0.9314], ["O", 0.0375, 0.0696, 0.7675], ["Si", 0.5195, 0.3202, 0.8595], ["O", 0.5265, 0.1067, 0.9059], ["Si", 0.1317, 0.7883, 0.8997], ["O", 0.8049, 0.146, 0.6267], ["O", 0.1479, 0.3804, 0.704], ["O", 0.7935, 0.0166, 0.9094], ["Si", 0.8973, 0.4248, 0.8117], ["O", 0.4515, 0.6442, 0.8468], ["O", 0.2851, 0.3792, 0.8545], ["Si", 0.8166, 0.4838, 0.6413], ["Si", 0.328, 0.3421, 0.8238], ["O", 0.8179, 0.4113, 0.7817], ["O", 0.9449, 0.7919, 0.8485], ["O", 0.9461, 0.8093, 0.7749], ["Si", 0.7245, 0.4734, 0.9443], ["O", 0.8036, 0.209, 0.6922], ["O", 0.1621, 0.7331, 0.8325], ["O", 0.6753, 0.693, 0.6783], ["O", 0.3901, 0.4769, 0.804], ["Ho", 0.7653, 0.5952, 0.8801], ["Si", 0.9448, 0.1746, 0.6424], ["Si", 0.3748, 0.0771, 0.8999], ["O", 0.65, 0.896, 0.9651], ["Ho", 0.6469, 0.0879, 0.9369], ["O", 0.9603, 0.1179, 0.8649], ["Si", 0.4271, 0.1965, 0.6862], ["Si", 0.3253, 0.9651, 0.6457], ["O", 0.1315, 0.3051, 0.9618], ["Si", 0.5221, 0.7745, 0.9466], ["O", 0.5348, 0.8955, 0.7547], ["O", 0.3349, 0.8606, 0.6682], ["O", 0.1561, 0.6902, 0.922], ["O", 0.1802, 0.2266, 0.8096], ["O", 0.7722, 0.8968, 0.7596]]}, "definitions": "The barrier for holes is the channel's valence edge less the insulator's, and that for electrons is the insulator's conduction edge less the channel's. By our own rule, the glass's valence edge passes over one filled level for every 20 anions, which in oxides usually puts it 0.2 to 0.7 eV under the highest, and with nitrogen can put it further. Its conduction edge passes over up to as many empty levels that are spread over fewer than ten atoms.", "run_times": ["r²SCAN and HSE06 on the channel's crystal in our DFT code (4 atoms): 11 s on 16 vCPUs (Intel Xeon).", "melt, quench and vibrations of the glass with PET-MAD, 6 runs (115 atoms): 1,109 to 2,383 s each on 4 vCPUs (AMD EPYC, Intel Xeon).", "r²SCAN relaxation of the glass in our DFT code, 6 runs (115 atoms): 134 to 605 s each on 16 vCPUs (AMD EPYC, Intel Xeon).", "levels of the glass in our DFT code, once with HSE06 and twice with dielectric-dependent PBE0, 6 runs (115 atoms): 195 to 886 s each on 16 vCPUs (AMD EPYC, Intel Xeon).", "melt and quench of the insulator on the channel with PET-MAD, 10 runs (295 atoms): 1,285 to 1,988 s each on 16 vCPUs (AMD EPYC, Intel Xeon).", "r²SCAN relaxation of the stack in our DFT code, 10 runs (385 atoms): 460 to 963 s each on 16 vCPUs (AMD EPYC, Intel Xeon)."]}